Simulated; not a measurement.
{"formula": "YCu2GaGe", "space_group": "P4/nmm", "property": "electric field gradients and quadrupole couplings", "method": {"name": "r²SCAN", "program": "dft", "known_error": "In our tests on 74 crystals, 83 quadrupole couplings of various elements lay typically 10% from the measured ones, and within 25% four times in five, though small ones can be far off."}, "notes": ["The gradients are for atoms at rest. Vzz is the tensor's principal value of largest size. A coupling is the size of eQVzz/h, for the isotope's tabulated quadrupole moment Q (Stone, IAEA, INDC(NDS)-0833, 2021). A site's number counts its element's sites in the structure's order."], "caution": "Some of these results are doubtful; see the notes after them.", "values": {"sites": {"Y": {"Vzz_1e21_V_per_m2": 3.73, "asymmetry": 0.0}, "Cu1": {"Vzz_1e21_V_per_m2": -0.29, "asymmetry": 0.0, "Vzz_axis": "along c", "isotope": "63Cu", "quadrupole_coupling_size_MHz": 1.56, "highest_NQR_line_MHz": 0.781}, "Cu2": {"Vzz_1e21_V_per_m2": -0.34, "asymmetry": 0.0, "Vzz_axis": "along c (towards a neighbouring Ge)", "isotope": "63Cu", "quadrupole_coupling_size_MHz": 1.81, "highest_NQR_line_MHz": 0.903}, "Ga": {"Vzz_1e21_V_per_m2": -4.68, "asymmetry": 0.0, "isotope": "69Ga", "quadrupole_coupling_size_MHz": 19.4, "highest_NQR_line_MHz": 9.68}, "Ge": {"Vzz_1e21_V_per_m2": 1.7, "asymmetry": 0.0, "isotope": "73Ge", "quadrupole_coupling_size_MHz": 8.05, "highest_NQR_line_MHz": 1.34}}}, "structure": {"origin_choice": 2, "cell": {"a": 4.036, "c": 10.206}, "sites": [["Y", "2c", 0.25, 0.25, 0.2437], ["Cu", "2a", 0.75, 0.25, 0], ["Cu", "2c", 0.25, 0.25, 0.6364], ["Ga", "2b", 0.75, 0.25, 0.5], ["Ge", "2c", 0.25, 0.25, 0.8659]], "relaxed_in": "r²SCAN", "starting_structure": "a guess, made by putting other elements into another crystal's structure, and relaxing or resizing it with learned potentials"}, "ground_state": {"method": "r²SCAN", "program": "dft", "energy_above_hull_meV_per_atom": 0, "magnetic_order": "none"}, "notes_on_the_results": {"notes": ["At Cu1, a coarser mesh of k-points changes the gradient by 7%.", "At Cu2, a coarser mesh of k-points changes the gradient by 8%.", "By Löwdin's projections, Cu1's d orbitals hold 9.70 electrons, and dxy + dx²−y² − (dxz + dyz)/2 − dz² is +0.02, with z along the axis of Vzz; Cu2's d orbitals hold 9.68 electrons, and dxy + dx²−y² − (dxz + dyz)/2 − dz² is +0.01, with z along the axis of Vzz. These counts move charge from anions to cations, so they compare only between sites with like neighbours, and to about 0.03 electron. A positive imbalance makes Vzz more positive, but uneven p orbitals, which aren't counted, often outweigh it.", "At Y, Ga and Ge, a coarser mesh of k-points may change the gradient by up to a quarter, or by 0.04 × 10²¹ V/m² where it is small."]}, "run_times": {"this_property": ["r²SCAN single point with electric field gradients (10 atoms, 2,400 k-points): 22 s on 16 vCPUs (AMD EPYC).", "r²SCAN single point with electric field gradients (10 atoms, 1,152 k-points): 40 s on 4 vCPUs (AMD EPYC).", "r²SCAN single point (10 atoms, 576 k-points): 34 s on 4 vCPUs (AMD EPYC).", "Together these used 11 vCPU-minutes."]}}